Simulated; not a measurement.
{"material": "amorphous Sc₀.₉La₀.₁O₀.₉₁N₀.₃₉ on GaN", "family": "amorphous insulators on GaN and silicon carbide", "design": {"channel": "GaN", "host": "Sc", "guest": "La", "share": 0.1, "nitrogen": 0.3}, "what": "one periodic stack of partly crystallised Sc₀.₉La₀.₁O₀.₉₁N₀.₃₉ and GaN(0001), with two interfaces", "formula": "Ga120La5Sc45H18N142O51", "method": "Quenched from the melt with the learned potential PET-MAD, and partly relaxed in r²SCAN with the channel's inner planes held. The barriers use this stack's line-up, HSE06 edges for the channel, and dielectric-dependent PBE0 edges for the vibrating glass. The channel is two mirrored halves, whose backs are capped with hydrogen and face each other across a gap.", "check_against_measurements": {"summary": "Barriers for holes were compared with 18 photoemission values from three groups, mostly of simple oxides on GaN. A change of insulator within one group's values was 0.63 eV off, against 1.03 eV for predicting no change, but among the metal oxides alone it was hardly better than predicting no change. Barriers for electrons failed the same check (1.6 eV off, no better than no change), and oxynitrides, the interface's own dipole and the other properties are unchecked.", "properties": {"barrier for holes": {"bar": "missed, with an error in a change of 0.63 eV, where 0.5 was allowed and predicting no change gives 1.03", "least_change_taken_as_resolved": "0.65 eV"}}, "failed": {"barrier for electrons": "an error in a change of 1.63 eV, against a bar of 0.50 and 1.60 for predicting no change"}}, "known_limit": "Against 12 measured cases on GaN and SiC, ten of this method's conduction edges were within about 0.8 eV, as often high as low. MgO's was about 3 eV too low, and that of an oxide of Al and Ti 1.5 eV too high. So a change in the barrier for electrons between insulators was no better than predicting none.", "caveats": ["By our own rule, a cell is partly crystallised if its cations' strongest Bragg peak is over half a perfect crystal's. Glassy ones have 0.15 to 0.4 of it, and some lie between.", "The hybrid's gaps of these glasses can miss those of real films by about 2 eV either way. Silica's is 9.9 eV against a measured 8.9 (Afanas'ev and Stesmans, 2000), and MgO's barriers on GaN are 2.3 eV for holes and 0.1 for electrons, against a measured 1.2 and 2.8 (Supardan and colleagues, 2019)."], "quench_ps": 13.8, "partly_crystallised": true, "strongest_bragg_peak_of_the_cations": 0.516, "barriers_ev": {"electrons": 1.05, "holes": -0.344}, "r2scan_gap_at_one_k_point_ev": 1.832, "largest_force_left_ev_angstrom": 0.123, "structure_from_learned_potential": {"lattice_angstrom": [[9.567, 5.524, 0.0], [-9.567, 5.524, 0.0], [0.0, 0.0, 47.143]], "sites_fractional": [["Ga", 0.0088, 0.5005, 0.5933], ["Ga", 0.1777, 0.8401, 0.597], ["Ga", 0.0084, 0.0024, 0.5931], ["Ga", 0.1687, 0.3306, 0.5962], ["Ga", 0.3362, 0.6654, 0.5954], ["Ga", 0.3432, 0.1703, 0.5984], ["Ga", 0.5024, 0.4986, 0.5872], ["Ga", 0.6704, 0.8332, 0.5962], ["Ga", 0.5055, 0.9978, 0.5935], ["Ga", 0.6758, 0.339, 0.5955], ["Ga", 0.8385, 0.6643, 0.5944], ["Ga", 0.8373, 0.1634, 0.5959], ["N", 0.1735, 0.6709, 0.5814], ["N", 0.3409, 0.0041, 0.5815], ["N", 0.1762, 0.1691, 0.582], ["N", 0.3344, 0.4983, 0.5816], ["N", 0.5044, 0.8296, 0.5816], ["N", 0.506, 0.3338, 0.5811], ["N", 0.6712, 0.6669, 0.5818], ["N", 0.8372, 0.9968, 0.5814], ["N", 0.6718, 0.168, 0.5816], ["N", 0.8411, 0.5019, 0.5807], ["N", 0.0055, 0.8327, 0.5819], ["N", 0.0038, 0.331, 0.5812], ["Ga", 0.1675, 0.6681, 0.5401], ["Ga", 0.3337, 0.0005, 0.5404], ["Ga", 0.1688, 0.1676, 0.5404], ["Ga", 0.3311, 0.4996, 0.5393], ["Ga", 0.5003, 0.8327, 0.54], ["Ga", 0.5002, 0.3304, 0.5394], ["Ga", 0.6691, 0.669, 0.5392], ["Ga", 0.8338, 0.0, 0.54], ["Ga", 0.6676, 0.1669, 0.5402], ["Ga", 0.8342, 0.4999, 0.5396], ["Ga", 0.0015, 0.8334, 0.5402], ["Ga", 1.0, 0.3324, 0.54], ["N", 0.0, 0.5, 0.5265], ["N", 0.1667, 0.8333, 0.5265], ["N", 0.0, 0.0, 0.5265], ["N", 0.1667, 0.3333, 0.5265], ["N", 0.3333, 0.6667, 0.5265], ["N", 0.3333, 0.1667, 0.5265], ["N", 0.5, 0.5, 0.5265], ["N", 0.6667, 0.8333, 0.5265], ["N", 0.5, 0.0, 0.5265], ["N", 0.6667, 0.3333, 0.5265], ["N", 0.8333, 0.6667, 0.5265], ["N", 0.8333, 0.1667, 0.5265], ["Ga", 0.0, 0.5, 0.485], ["Ga", 0.1667, 0.8333, 0.485], ["Ga", 0.0, 0.0, 0.485], ["Ga", 0.1667, 0.3333, 0.485], ["Ga", 0.3333, 0.6667, 0.485], ["Ga", 0.3333, 0.1667, 0.485], ["Ga", 0.5, 0.5, 0.485], ["Ga", 0.6667, 0.8333, 0.485], ["Ga", 0.5, 0.0, 0.485], ["Ga", 0.6667, 0.3333, 0.485], ["Ga", 0.8333, 0.6667, 0.485], ["Ga", 0.8333, 0.1667, 0.485], ["N", 0.1667, 0.6667, 0.4714], ["N", 0.3333, 1.0, 0.4714], ["N", 0.1667, 0.1667, 0.4714], ["N", 0.3333, 0.5, 0.4714], ["N", 0.5, 0.8333, 0.4714], ["N", 0.5, 0.3333, 0.4714], ["N", 0.6667, 0.6667, 0.4714], ["N", 0.8333, 1.0, 0.4714], ["N", 0.6667, 0.1667, 0.4714], ["N", 0.8333, 0.5, 0.4714], ["N", 0.0, 0.8333, 0.4714], ["N", 1.0, 0.3333, 0.4714], ["Ga", 0.1667, 0.6667, 0.4299], ["Ga", 0.3333, 1.0, 0.4299], ["Ga", 0.1667, 0.1667, 0.4299], ["Ga", 0.3333, 0.5, 0.4299], ["Ga", 0.5, 0.8333, 0.4299], ["Ga", 0.5, 0.3333, 0.4299], ["Ga", 0.6667, 0.6667, 0.4299], ["Ga", 0.8333, 1.0, 0.4299], ["Ga", 0.6667, 0.1667, 0.4299], ["Ga", 0.8333, 0.5, 0.4299], ["Ga", 0.0, 0.8333, 0.4299], ["Ga", 1.0, 0.3333, 0.4299], ["N", 0.0, 0.5, 0.4163], ["N", 0.1667, 0.8333, 0.4163], ["N", 0.0, 0.0, 0.4163], ["N", 0.1667, 0.3333, 0.4163], ["N", 0.3333, 0.6667, 0.4163], ["N", 0.3333, 0.1667, 0.4163], ["N", 0.5, 0.5, 0.4163], ["N", 0.6667, 0.8333, 0.4163], ["N", 0.5, 0.0, 0.4163], ["N", 0.6667, 0.3333, 0.4163], ["N", 0.8333, 0.6667, 0.4163], ["N", 0.8333, 0.1667, 0.4163], ["Ga", 0.0, 0.5, 0.3748], ["Ga", 0.1667, 0.8333, 0.3748], ["Ga", 0.0, 0.0, 0.3748], ["Ga", 0.1667, 0.3333, 0.3748], ["Ga", 0.3333, 0.6667, 0.3748], ["Ga", 0.3333, 0.1667, 0.3748], ["Ga", 0.5, 0.5, 0.3748], ["Ga", 0.6667, 0.8333, 0.3748], ["Ga", 0.5, 0.0, 0.3748], ["Ga", 0.6667, 0.3333, 0.3748], ["Ga", 0.8333, 0.6667, 0.3748], ["Ga", 0.8333, 0.1667, 0.3748], ["N", 0.1667, 0.6667, 0.3612], ["N", 0.3333, 1.0, 0.3612], ["N", 0.1667, 0.1667, 0.3612], ["N", 0.3333, 0.5, 0.3612], ["N", 0.5, 0.8333, 0.3612], ["N", 0.5, 0.3333, 0.3612], ["N", 0.6667, 0.6667, 0.3612], ["N", 0.8333, 1.0, 0.3612], ["N", 0.6667, 0.1667, 0.3612], ["N", 0.8333, 0.5, 0.3612], ["N", 0.0, 0.8333, 0.3612], ["N", 1.0, 0.3333, 0.3612], ["H", 0.3333, 1.0, 0.3396], ["H", 0.1667, 0.1667, 0.3396], ["H", 0.3333, 0.5, 0.3396], ["H", 0.5, 0.8333, 0.3396], ["H", 0.6667, 0.6667, 0.3396], ["H", 0.6667, 0.1667, 0.3396], ["H", 0.8333, 0.5, 0.3396], ["H", 0.0, 0.8333, 0.3396], ["H", 1.0, 0.3333, 0.3396], ["Ga", 0.0005, 0.5019, 0.0001], ["Ga", 0.1667, 0.8361, 0.0008], ["Ga", 0.9977, 0.9992, 0.9975], ["Ga", 0.1636, 0.3315, 0.0013], ["Ga", 0.3335, 0.6682, 0.9996], ["Ga", 0.3309, 0.1695, 0.9994], ["Ga", 0.4986, 0.502, 0.9995], ["Ga", 0.6678, 0.8354, 0.9987], ["Ga", 0.501, 0.0038, 0.0018], ["Ga", 0.6663, 0.3354, 0.0002], ["Ga", 0.8315, 0.665, 0.0008], ["Ga", 0.8333, 0.1671, 0.0009], ["N", 0.1687, 0.6695, 0.0134], ["N", 0.3334, 0.0032, 0.0135], ["N", 0.1633, 0.1652, 0.0136], ["N", 0.3316, 0.501, 0.0129], ["N", 0.4997, 0.8345, 0.013], ["N", 0.4988, 0.3353, 0.013], ["N", 0.6649, 0.668, 0.0131], ["N", 0.8328, 0.0004, 0.0133], ["N", 0.6672, 0.1694, 0.0139], ["N", 0.8333, 0.4994, 0.0138], ["N", 0.9987, 0.8334, 0.0133], ["N", 0.9992, 0.3343, 0.014], ["Ga", 0.1671, 0.667, 0.0551], ["Ga", 0.3331, 0.0006, 0.0552], ["Ga", 0.1659, 0.1657, 0.0549], ["Ga", 0.3334, 0.5003, 0.055], ["Ga", 0.5003, 0.8332, 0.0549], ["Ga", 0.4998, 0.3335, 0.0548], ["Ga", 0.6664, 0.6671, 0.0548], ["Ga", 0.8337, 0.9998, 0.0547], ["Ga", 0.6672, 0.1675, 0.0554], ["Ga", 0.8335, 0.4998, 0.0552], ["Ga", 0.9999, 0.8338, 0.0549], ["Ga", 0.9998, 0.3334, 0.0553], ["N", 0.0, 0.5, 0.0687], ["N", 0.1667, 0.8333, 0.0687], ["N", 0.0, 0.0, 0.0687], ["N", 0.1667, 0.3333, 0.0687], ["N", 0.3333, 0.6667, 0.0687], ["N", 0.3333, 0.1667, 0.0687], ["N", 0.5, 0.5, 0.0687], ["N", 0.6667, 0.8333, 0.0687], ["N", 0.5, 0.0, 0.0687], ["N", 0.6667, 0.3333, 0.0687], ["N", 0.8333, 0.6667, 0.0687], ["N", 0.8333, 0.1667, 0.0687], ["Ga", 0.0, 0.5, 0.1102], ["Ga", 0.1667, 0.8333, 0.1102], ["Ga", 0.0, 0.0, 0.1102], ["Ga", 0.1667, 0.3333, 0.1102], ["Ga", 0.3333, 0.6667, 0.1102], ["Ga", 0.3333, 0.1667, 0.1102], ["Ga", 0.5, 0.5, 0.1102], ["Ga", 0.6667, 0.8333, 0.1102], ["Ga", 0.5, 0.0, 0.1102], ["Ga", 0.6667, 0.3333, 0.1102], ["Ga", 0.8333, 0.6667, 0.1102], ["Ga", 0.8333, 0.1667, 0.1102], ["N", 0.1667, 0.6667, 0.1238], ["N", 0.3333, 1.0, 0.1238], ["N", 0.1667, 0.1667, 0.1238], ["N", 0.3333, 0.5, 0.1238], ["N", 0.5, 0.8333, 0.1238], ["N", 0.5, 0.3333, 0.1238], ["N", 0.6667, 0.6667, 0.1238], ["N", 0.8333, 1.0, 0.1238], ["N", 0.6667, 0.1667, 0.1238], ["N", 0.8333, 0.5, 0.1238], ["N", 0.0, 0.8333, 0.1238], ["N", 1.0, 0.3333, 0.1238], ["Ga", 0.1667, 0.6667, 0.1653], ["Ga", 0.3333, 1.0, 0.1653], ["Ga", 0.1667, 0.1667, 0.1653], ["Ga", 0.3333, 0.5, 0.1653], ["Ga", 0.5, 0.8333, 0.1653], ["Ga", 0.5, 0.3333, 0.1653], ["Ga", 0.6667, 0.6667, 0.1653], ["Ga", 0.8333, 1.0, 0.1653], ["Ga", 0.6667, 0.1667, 0.1653], ["Ga", 0.8333, 0.5, 0.1653], ["Ga", 0.0, 0.8333, 0.1653], ["Ga", 1.0, 0.3333, 0.1653], ["N", 0.0, 0.5, 0.1789], ["N", 0.1667, 0.8333, 0.1789], ["N", 0.0, 0.0, 0.1789], ["N", 0.1667, 0.3333, 0.1789], ["N", 0.3333, 0.6667, 0.1789], ["N", 0.3333, 0.1667, 0.1789], ["N", 0.5, 0.5, 0.1789], ["N", 0.6667, 0.8333, 0.1789], ["N", 0.5, 0.0, 0.1789], ["N", 0.6667, 0.3333, 0.1789], ["N", 0.8333, 0.6667, 0.1789], ["N", 0.8333, 0.1667, 0.1789], ["Ga", 0.0, 0.5, 0.2204], ["Ga", 0.1667, 0.8333, 0.2204], ["Ga", 0.0, 0.0, 0.2204], ["Ga", 0.1667, 0.3333, 0.2204], ["Ga", 0.3333, 0.6667, 0.2204], ["Ga", 0.3333, 0.1667, 0.2204], ["Ga", 0.5, 0.5, 0.2204], ["Ga", 0.6667, 0.8333, 0.2204], ["Ga", 0.5, 0.0, 0.2204], ["Ga", 0.6667, 0.3333, 0.2204], ["Ga", 0.8333, 0.6667, 0.2204], ["Ga", 0.8333, 0.1667, 0.2204], ["N", 0.1667, 0.6667, 0.2339], ["N", 0.3333, 1.0, 0.2339], ["N", 0.1667, 0.1667, 0.2339], ["N", 0.3333, 0.5, 0.2339], ["N", 0.5, 0.8333, 0.2339], ["N", 0.5, 0.3333, 0.2339], ["N", 0.6667, 0.6667, 0.2339], ["N", 0.8333, 1.0, 0.2339], ["N", 0.6667, 0.1667, 0.2339], ["N", 0.8333, 0.5, 0.2339], ["N", 0.0, 0.8333, 0.2339], ["N", 1.0, 0.3333, 0.2339], ["H", 0.3333, 1.0, 0.2556], ["H", 0.1667, 0.1667, 0.2556], ["H", 0.3333, 0.5, 0.2556], ["H", 0.5, 0.8333, 0.2556], ["H", 0.6667, 0.6667, 0.2556], ["H", 0.6667, 0.1667, 0.2556], ["H", 0.8333, 0.5, 0.2556], ["H", 0.0, 0.8333, 0.2556], ["H", 1.0, 0.3333, 0.2556], ["N", 0.1928, 0.8529, 0.6373], ["Sc", 0.009, 0.1676, 0.6578], ["N", 0.8599, 0.2215, 0.7949], ["O", 0.0245, 0.5074, 0.9615], ["O", 0.8554, 0.9809, 0.6815], ["O", 0.529, 0.1699, 0.9083], ["N", 0.9992, 0.8276, 0.8553], ["O", 0.2914, 0.4861, 0.6976], ["Sc", 0.5378, 0.1655, 0.6495], ["O", 0.947, 0.7785, 0.6831], ["N", 0.1676, 0.1163, 0.6962], ["O", 0.356, 0.0298, 0.8605], ["O", 0.9366, 0.7467, 0.7955], ["Sc", 0.3347, 0.0131, 0.9385], ["Sc", 0.8746, 0.1705, 0.8776], ["Sc", 0.9754, 0.8056, 0.94], ["O", 0.2918, 0.3351, 0.9115], ["Sc", 0.0389, 0.7083, 0.8282], ["Sc", 0.6322, 0.4783, 0.8196], ["O", 0.0108, 0.3228, 0.6806], ["O", 0.8465, 0.3239, 0.9096], ["Sc", 0.5014, 0.8569, 0.939], ["O", 0.4926, 0.5043, 0.9593], ["O", 0.517, 0.984, 0.6336], ["Sc", 0.2084, 0.3004, 0.7175], ["Sc", 0.8695, 0.076, 0.7659], ["Sc", 0.8493, 0.3276, 0.6526], ["O", 0.3131, 0.1593, 0.9604], ["O", 0.8355, 0.6629, 0.6345], ["N", 0.8563, 0.5082, 0.8559], ["O", 0.555, 0.2268, 0.7408], ["Sc", 0.8461, 0.6715, 0.8828], ["Sc", 0.9037, 0.5706, 0.7718], ["Sc", 0.5886, 0.7219, 0.7958], ["O", 0.3838, 0.9424, 0.7405], ["La", 0.6923, 0.4986, 0.6719], ["O", 0.4979, 0.8767, 0.6887], ["N", 0.5355, 0.5128, 0.7865], ["Sc", 0.8579, 0.8456, 0.6524], ["O", 0.3318, 0.652, 0.6347], ["Sc", 0.3205, 0.4822, 0.9385], ["N", 0.7258, 0.4074, 0.7894], ["Sc", 0.9956, 0.657, 0.7146], ["O", 0.8327, 0.1807, 0.9611], ["Sc", 0.3426, 0.1226, 0.7414], ["O", 0.7641, 0.9137, 0.7954], ["O", 0.6893, 0.6808, 0.8319], ["Sc", 0.5125, 0.0156, 0.8832], ["Sc", 0.7162, 0.3462, 0.8824], ["O", 0.1578, 0.5057, 0.9146], ["Sc", 0.1757, 0.8641, 0.8825], ["O", 0.0438, 0.2663, 0.7439], ["Sc", 0.0997, 0.9079, 0.7744], ["Sc", 0.8684, 0.3607, 0.8284], ["O", 0.1654, 0.3315, 0.6354], ["Sc", 0.1991, 0.0316, 0.6566], ["O", 0.8823, 0.4959, 0.6812], ["O", 0.9781, 0.1584, 0.9136], ["O", 0.6602, 0.8492, 0.9596], ["N", 0.2747, 0.109, 0.7818], ["La", 0.3017, 0.6734, 0.7243], ["Sc", 0.8249, 0.9672, 0.9326], ["O", 0.1711, 0.6852, 0.858], ["O", 0.5119, 0.8222, 0.8225], ["Sc", 0.1503, 0.1535, 0.9358], ["Sc", 0.678, 0.2086, 0.7749], ["O", 0.5067, 0.0177, 0.9612], ["Sc", 0.0304, 0.6722, 0.6538], ["O", 0.3675, 0.3234, 0.7425], ["O", 0.4183, 0.7133, 0.7715], ["N", 0.0474, 0.5388, 0.7448], ["O", 0.2038, 0.0315, 0.9098], ["Sc", 0.9966, 0.9454, 0.7135], ["Sc", 0.4087, 0.8858, 0.7804], ["N", 0.6884, 0.3554, 0.6355], ["O", 0.0028, 0.3548, 0.858], ["Sc", 0.0553, 0.3942, 0.7774], ["O", 0.0959, 0.8481, 0.7341], ["Sc", 0.6781, 0.1859, 0.9393], ["N", 0.3675, 0.1794, 0.6383], ["N", 0.3501, 0.8621, 0.9116], ["N", 0.8405, 0.1505, 0.6357], ["O", 0.0205, 0.5021, 0.6329], ["Sc", 0.6944, 0.0252, 0.8242], ["La", 0.8769, 0.32, 0.7186], ["Sc", 0.0325, 0.5242, 0.8824], ["O", 0.8338, 0.0106, 0.8504], ["O", 0.3434, 0.6722, 0.9585], ["N", 0.1762, 0.675, 0.6832], ["O", 0.6828, 0.8293, 0.6358], ["La", 0.3968, 0.2635, 0.8823], ["O", 0.8367, 0.8102, 0.912], ["Sc", 0.3412, 0.3319, 0.7896], ["O", 0.6611, 0.3354, 0.9603], ["Sc", 0.8644, 0.8628, 0.8307], ["Sc", 0.6538, 0.4966, 0.9404], ["N", 0.7899, 0.5538, 0.7332], ["Sc", 0.1881, 0.4943, 0.6616], ["Sc", 0.6819, 0.9909, 0.6613], ["O", 0.5357, 0.0688, 0.8011], ["O", 0.8218, 0.6481, 0.9616], ["N", 0.0222, 0.6895, 0.9077], ["Sc", 0.6051, 0.4323, 0.7535], ["O", 0.0245, 0.0082, 0.6339], ["N", 0.2361, 0.8429, 0.8033], ["Sc", 0.3458, 0.8124, 0.6567], ["O", 0.6607, 0.0053, 0.9124], ["O", 0.1709, 0.8389, 0.9605], ["La", 0.2795, 0.6291, 0.8236], ["O", 0.0307, 0.5288, 0.8057], ["Sc", 0.5631, 0.0458, 0.7168], ["Sc", 0.1695, 0.6761, 0.9363], ["O", 0.4347, 0.2976, 0.829], ["N", 0.6366, 0.4685, 0.8972], ["O", 0.2234, 0.4188, 0.7978], ["N", 0.7241, 0.0966, 0.7429], ["N", 0.6961, 0.17, 0.8562], ["O", 0.9804, 0.9847, 0.7538], ["N", 0.989, 0.988, 0.9577], ["Sc", 0.9981, 0.3393, 0.9385], ["O", 0.1615, 0.3302, 0.9607], ["Sc", 0.3647, 0.0721, 0.818], ["N", 0.6754, 0.1795, 0.682]]}, "structure_after_r2scan": {"lattice_angstrom": [[9.567, 5.524, 0.0], [-9.567, 5.524, 0.0], [0.0, 0.0, 47.143]], "sites_fractional": [["Ga", 0.0069, 0.5004, 0.5939], ["Ga", 0.1752, 0.8398, 0.5975], ["Ga", 0.0064, 0.0017, 0.5936], ["Ga", 0.1673, 0.331, 0.5963], ["Ga", 0.3349, 0.6659, 0.596], ["Ga", 0.3396, 0.1691, 0.5983], ["Ga", 0.5019, 0.4986, 0.5882], ["Ga", 0.6689, 0.834, 0.5963], ["Ga", 0.5043, 0.9997, 0.5946], ["Ga", 0.674, 0.3394, 0.5963], ["Ga", 0.8378, 0.6644, 0.5949], ["Ga", 0.8349, 0.164, 0.5962], ["N", 0.1721, 0.6705, 0.5818], ["N", 0.339, 0.0031, 0.5817], ["N", 0.1732, 0.1688, 0.582], ["N", 0.334, 0.4991, 0.5819], ["N", 0.5027, 0.831, 0.582], ["N", 0.5038, 0.3335, 0.5812], ["N", 0.6702, 0.6674, 0.582], ["N", 0.8362, 0.9974, 0.5815], ["N", 0.6699, 0.1681, 0.5816], ["N", 0.8399, 0.502, 0.5809], ["N", 0.0045, 0.8334, 0.5818], ["N", 0.0028, 0.3317, 0.5813], ["Ga", 0.1672, 0.6681, 0.5405], ["Ga", 0.3337, 0.0002, 0.5407], ["Ga", 0.1683, 0.1674, 0.5406], ["Ga", 0.3312, 0.4998, 0.5397], ["Ga", 0.5003, 0.8333, 0.5405], ["Ga", 0.5001, 0.3306, 0.5397], ["Ga", 0.669, 0.6689, 0.5396], ["Ga", 0.8338, 0.0002, 0.5403], ["Ga", 0.6672, 0.1669, 0.5405], ["Ga", 0.834, 0.4998, 0.54], ["Ga", 0.0015, 0.8335, 0.5404], ["Ga", 0.9998, 0.3326, 0.5403], ["N", 0.0, 0.5, 0.5265], ["N", 0.1667, 0.8333, 0.5265], ["N", 0.0, 0.0, 0.5265], ["N", 0.1667, 0.3333, 0.5265], ["N", 0.3333, 0.6667, 0.5265], ["N", 0.3333, 0.1667, 0.5265], ["N", 0.5, 0.5, 0.5265], ["N", 0.6667, 0.8333, 0.5265], ["N", 0.5, 0.0, 0.5265], ["N", 0.6667, 0.3333, 0.5265], ["N", 0.8333, 0.6667, 0.5265], ["N", 0.8333, 0.1667, 0.5265], ["Ga", 0.0, 0.5, 0.485], ["Ga", 0.1667, 0.8333, 0.485], ["Ga", 0.0, 0.0, 0.485], ["Ga", 0.1667, 0.3333, 0.485], ["Ga", 0.3333, 0.6667, 0.485], ["Ga", 0.3333, 0.1667, 0.485], ["Ga", 0.5, 0.5, 0.485], ["Ga", 0.6667, 0.8333, 0.485], ["Ga", 0.5, 0.0, 0.485], ["Ga", 0.6667, 0.3333, 0.485], ["Ga", 0.8333, 0.6667, 0.485], ["Ga", 0.8333, 0.1667, 0.485], ["N", 0.1667, 0.6667, 0.4714], ["N", 0.3333, 1.0, 0.4714], ["N", 0.1667, 0.1667, 0.4714], ["N", 0.3333, 0.5, 0.4714], ["N", 0.5, 0.8333, 0.4714], ["N", 0.5, 0.3333, 0.4714], ["N", 0.6667, 0.6667, 0.4714], ["N", 0.8333, 1.0, 0.4714], ["N", 0.6667, 0.1667, 0.4714], ["N", 0.8333, 0.5, 0.4714], ["N", 0.0, 0.8333, 0.4714], ["N", 1.0, 0.3333, 0.4714], ["Ga", 0.1667, 0.6667, 0.4299], ["Ga", 0.3333, 1.0, 0.4299], ["Ga", 0.1667, 0.1667, 0.4299], ["Ga", 0.3333, 0.5, 0.4299], ["Ga", 0.5, 0.8333, 0.4299], ["Ga", 0.5, 0.3333, 0.4299], ["Ga", 0.6667, 0.6667, 0.4299], ["Ga", 0.8333, 1.0, 0.4299], ["Ga", 0.6667, 0.1667, 0.4299], ["Ga", 0.8333, 0.5, 0.4299], ["Ga", 0.0, 0.8333, 0.4299], ["Ga", 1.0, 0.3333, 0.4299], ["N", 0.0, 0.5, 0.4163], ["N", 0.1667, 0.8333, 0.4163], ["N", 0.0, 0.0, 0.4163], ["N", 0.1667, 0.3333, 0.4163], ["N", 0.3333, 0.6667, 0.4163], ["N", 0.3333, 0.1667, 0.4163], ["N", 0.5, 0.5, 0.4163], ["N", 0.6667, 0.8333, 0.4163], ["N", 0.5, 0.0, 0.4163], ["N", 0.6667, 0.3333, 0.4163], ["N", 0.8333, 0.6667, 0.4163], ["N", 0.8333, 0.1667, 0.4163], ["Ga", 0.0, 0.5, 0.3748], ["Ga", 0.1667, 0.8333, 0.3748], ["Ga", 0.0, 0.0, 0.3748], ["Ga", 0.1667, 0.3333, 0.3748], ["Ga", 0.3333, 0.6667, 0.3748], ["Ga", 0.3333, 0.1667, 0.3748], ["Ga", 0.5, 0.5, 0.3748], ["Ga", 0.6667, 0.8333, 0.3748], ["Ga", 0.5, 0.0, 0.3748], ["Ga", 0.6667, 0.3333, 0.3748], ["Ga", 0.8333, 0.6667, 0.3748], ["Ga", 0.8333, 0.1667, 0.3748], ["N", 0.1667, 0.6667, 0.3612], ["N", 0.3333, 1.0, 0.3612], ["N", 0.1667, 0.1667, 0.3612], ["N", 0.3333, 0.5, 0.3612], ["N", 0.5, 0.8333, 0.3612], ["N", 0.5, 0.3333, 0.3612], ["N", 0.6667, 0.6667, 0.3612], ["N", 0.8333, 1.0, 0.3612], ["N", 0.6667, 0.1667, 0.3612], ["N", 0.8333, 0.5, 0.3612], ["N", 0.0, 0.8333, 0.3612], ["N", 1.0, 0.3333, 0.3612], ["H", 0.3333, 1.0, 0.3396], ["H", 0.1667, 0.1667, 0.3396], ["H", 0.3333, 0.5, 0.3396], ["H", 0.5, 0.8333, 0.3396], ["H", 0.6667, 0.6667, 0.3396], ["H", 0.6667, 0.1667, 0.3396], ["H", 0.8333, 0.5, 0.3396], ["H", 0.0, 0.8333, 0.3396], ["H", 1.0, 0.3333, 0.3396], ["Ga", 0.9973, 0.5004, 0.0002], ["Ga", 0.1628, 0.8341, 0.0006], ["Ga", 0.9937, 0.9973, 0.9977], ["Ga", 0.1603, 0.33, 0.001], ["Ga", 0.33, 0.6667, 0.9994], ["Ga", 0.3275, 0.1682, 0.9992], ["Ga", 0.4948, 0.5009, 0.9993], ["Ga", 0.664, 0.8344, 0.999], ["Ga", 0.4969, 0.002, 0.0017], ["Ga", 0.6631, 0.3343, 0.0001], ["Ga", 0.8281, 0.6636, 0.001], ["Ga", 0.8295, 0.1657, 0.0008], ["N", 0.1656, 0.6682, 0.0135], ["N", 0.3298, 0.0018, 0.0135], ["N", 0.1605, 0.1643, 0.0136], ["N", 0.3283, 0.4997, 0.013], ["N", 0.4959, 0.8332, 0.0132], ["N", 0.4956, 0.3345, 0.0131], ["N", 0.6614, 0.6668, 0.0132], ["N", 0.8293, 0.9994, 0.0135], ["N", 0.6634, 0.168, 0.0139], ["N", 0.8303, 0.498, 0.014], ["N", 0.9956, 0.8318, 0.0135], ["N", 0.9961, 0.3327, 0.014], ["Ga", 0.1668, 0.667, 0.0549], ["Ga", 0.3326, 0.0005, 0.055], ["Ga", 0.1654, 0.1657, 0.0547], ["Ga", 0.3329, 0.5001, 0.0548], ["Ga", 0.4997, 0.833, 0.0548], ["Ga", 0.4992, 0.3334, 0.0546], ["Ga", 0.6659, 0.6669, 0.0547], ["Ga", 0.8333, 0.9997, 0.0547], ["Ga", 0.6667, 0.1673, 0.0552], ["Ga", 0.8332, 0.4997, 0.0551], ["Ga", 0.9994, 0.8336, 0.0548], ["Ga", 0.9996, 0.3333, 0.0552], ["N", 0.0, 0.5, 0.0687], ["N", 0.1667, 0.8333, 0.0687], ["N", 0.0, 0.0, 0.0687], ["N", 0.1667, 0.3333, 0.0687], ["N", 0.3333, 0.6667, 0.0687], ["N", 0.3333, 0.1667, 0.0687], ["N", 0.5, 0.5, 0.0687], ["N", 0.6667, 0.8333, 0.0687], ["N", 0.5, 0.0, 0.0687], ["N", 0.6667, 0.3333, 0.0687], ["N", 0.8333, 0.6667, 0.0687], ["N", 0.8333, 0.1667, 0.0687], ["Ga", 0.0, 0.5, 0.1102], ["Ga", 0.1667, 0.8333, 0.1102], ["Ga", 0.0, 0.0, 0.1102], ["Ga", 0.1667, 0.3333, 0.1102], ["Ga", 0.3333, 0.6667, 0.1102], ["Ga", 0.3333, 0.1667, 0.1102], ["Ga", 0.5, 0.5, 0.1102], ["Ga", 0.6667, 0.8333, 0.1102], ["Ga", 0.5, 0.0, 0.1102], ["Ga", 0.6667, 0.3333, 0.1102], ["Ga", 0.8333, 0.6667, 0.1102], ["Ga", 0.8333, 0.1667, 0.1102], ["N", 0.1667, 0.6667, 0.1238], ["N", 0.3333, 1.0, 0.1238], ["N", 0.1667, 0.1667, 0.1238], ["N", 0.3333, 0.5, 0.1238], ["N", 0.5, 0.8333, 0.1238], ["N", 0.5, 0.3333, 0.1238], ["N", 0.6667, 0.6667, 0.1238], ["N", 0.8333, 1.0, 0.1238], ["N", 0.6667, 0.1667, 0.1238], ["N", 0.8333, 0.5, 0.1238], ["N", 0.0, 0.8333, 0.1238], ["N", 1.0, 0.3333, 0.1238], ["Ga", 0.1667, 0.6667, 0.1653], ["Ga", 0.3333, 1.0, 0.1653], ["Ga", 0.1667, 0.1667, 0.1653], ["Ga", 0.3333, 0.5, 0.1653], ["Ga", 0.5, 0.8333, 0.1653], ["Ga", 0.5, 0.3333, 0.1653], ["Ga", 0.6667, 0.6667, 0.1653], ["Ga", 0.8333, 1.0, 0.1653], ["Ga", 0.6667, 0.1667, 0.1653], ["Ga", 0.8333, 0.5, 0.1653], ["Ga", 0.0, 0.8333, 0.1653], ["Ga", 1.0, 0.3333, 0.1653], ["N", 0.0, 0.5, 0.1789], ["N", 0.1667, 0.8333, 0.1789], ["N", 0.0, 0.0, 0.1789], ["N", 0.1667, 0.3333, 0.1789], ["N", 0.3333, 0.6667, 0.1789], ["N", 0.3333, 0.1667, 0.1789], ["N", 0.5, 0.5, 0.1789], ["N", 0.6667, 0.8333, 0.1789], ["N", 0.5, 0.0, 0.1789], ["N", 0.6667, 0.3333, 0.1789], ["N", 0.8333, 0.6667, 0.1789], ["N", 0.8333, 0.1667, 0.1789], ["Ga", 0.0, 0.5, 0.2204], ["Ga", 0.1667, 0.8333, 0.2204], ["Ga", 0.0, 0.0, 0.2204], ["Ga", 0.1667, 0.3333, 0.2204], ["Ga", 0.3333, 0.6667, 0.2204], ["Ga", 0.3333, 0.1667, 0.2204], ["Ga", 0.5, 0.5, 0.2204], ["Ga", 0.6667, 0.8333, 0.2204], ["Ga", 0.5, 0.0, 0.2204], ["Ga", 0.6667, 0.3333, 0.2204], ["Ga", 0.8333, 0.6667, 0.2204], ["Ga", 0.8333, 0.1667, 0.2204], ["N", 0.1667, 0.6667, 0.2339], ["N", 0.3333, 1.0, 0.2339], ["N", 0.1667, 0.1667, 0.2339], ["N", 0.3333, 0.5, 0.2339], ["N", 0.5, 0.8333, 0.2339], ["N", 0.5, 0.3333, 0.2339], ["N", 0.6667, 0.6667, 0.2339], ["N", 0.8333, 1.0, 0.2339], ["N", 0.6667, 0.1667, 0.2339], ["N", 0.8333, 0.5, 0.2339], ["N", 0.0, 0.8333, 0.2339], ["N", 1.0, 0.3333, 0.2339], ["H", 0.3333, 1.0, 0.2556], ["H", 0.1667, 0.1667, 0.2556], ["H", 0.3333, 0.5, 0.2556], ["H", 0.5, 0.8333, 0.2556], ["H", 0.6667, 0.6667, 0.2556], ["H", 0.6667, 0.1667, 0.2556], ["H", 0.8333, 0.5, 0.2556], ["H", 0.0, 0.8333, 0.2556], ["H", 1.0, 0.3333, 0.2556], ["N", 0.1848, 0.849, 0.638], ["Sc", 0.0011, 0.166, 0.6569], ["N", 0.844, 0.2129, 0.7955], ["O", 0.018, 0.5029, 0.9618], ["O", 0.853, 0.9817, 0.6816], ["O", 0.5174, 0.1631, 0.9086], ["N", 0.9862, 0.8235, 0.8557], ["O", 0.2901, 0.4844, 0.6976], ["Sc", 0.5314, 0.1728, 0.651], ["O", 0.9282, 0.7656, 0.6847], ["N", 0.171, 0.1075, 0.6998], ["O", 0.3435, 0.0248, 0.8611], ["O", 0.9201, 0.7368, 0.7959], ["Sc", 0.3253, 0.0093, 0.9382], ["Sc", 0.859, 0.1622, 0.8782], ["Sc", 0.9662, 0.801, 0.9397], ["O", 0.2807, 0.3295, 0.9114], ["Sc", 0.0233, 0.7006, 0.8285], ["Sc", 0.6199, 0.4731, 0.8201], ["O", 0.0126, 0.3182, 0.6816], ["O", 0.8346, 0.3185, 0.9102], ["Sc", 0.4921, 0.8528, 0.9389], ["O", 0.4835, 0.5002, 0.9595], ["O", 0.5117, 0.9893, 0.6346], ["Sc", 0.1991, 0.2957, 0.7179], ["Sc", 0.8547, 0.0672, 0.7666], ["Sc", 0.841, 0.3293, 0.6532], ["O", 0.3049, 0.1553, 0.9606], ["O", 0.8425, 0.6699, 0.6343], ["N", 0.8427, 0.5024, 0.8563], ["O", 0.5375, 0.2167, 0.7406], ["Sc", 0.8293, 0.6638, 0.8828], ["Sc", 0.8889, 0.5633, 0.7721], ["Sc", 0.5739, 0.7155, 0.797], ["O", 0.3702, 0.9333, 0.7405], ["La", 0.7013, 0.5139, 0.6839], ["O", 0.4911, 0.8733, 0.6894], ["N", 0.5221, 0.5077, 0.7874], ["Sc", 0.8495, 0.8418, 0.6528], ["O", 0.3274, 0.653, 0.6353], ["Sc", 0.3103, 0.4775, 0.9379], ["N", 0.7101, 0.3997, 0.7893], ["Sc", 0.0087, 0.6542, 0.7155], ["O", 0.8234, 0.1769, 0.9615], ["Sc", 0.3219, 0.1135, 0.7407], ["O", 0.7488, 0.9063, 0.7961], ["O", 0.6759, 0.6738, 0.8335], ["Sc", 0.5002, 0.0094, 0.8832], ["Sc", 0.7041, 0.3392, 0.883], ["O", 0.1479, 0.5006, 0.9147], ["Sc", 0.162, 0.8596, 0.8821], ["O", 0.0354, 0.2584, 0.7453], ["Sc", 0.0836, 0.9006, 0.7754], ["Sc", 0.8554, 0.3541, 0.829], ["O", 0.1607, 0.3313, 0.6353], ["Sc", 0.1923, 0.0284, 0.6573], ["O", 0.8874, 0.4944, 0.6829], ["O", 0.9672, 0.1538, 0.9143], ["O", 0.6515, 0.8482, 0.9603], ["N", 0.2586, 0.1037, 0.7821], ["La", 0.3227, 0.6814, 0.7232], ["Sc", 0.8145, 0.962, 0.933], ["O", 0.1565, 0.6806, 0.8585], ["O", 0.499, 0.8148, 0.8242], ["Sc", 0.1401, 0.1485, 0.9356], ["Sc", 0.6626, 0.2002, 0.7753], ["O", 0.4971, 0.0129, 0.9614], ["Sc", 0.02, 0.6685, 0.6541], ["O", 0.3564, 0.32, 0.7435], ["O", 0.4051, 0.7087, 0.7722], ["N", 0.0284, 0.5278, 0.7457], ["O", 0.1889, 0.0224, 0.9106], ["Sc", 0.9869, 0.9366, 0.7143], ["Sc", 0.392, 0.8803, 0.7804], ["N", 0.6835, 0.351, 0.6358], ["O", 0.9873, 0.3469, 0.8586], ["Sc", 0.0421, 0.3867, 0.7784], ["O", 0.0852, 0.8413, 0.7355], ["Sc", 0.668, 0.1812, 0.9393], ["N", 0.3539, 0.1732, 0.6379], ["N", 0.3397, 0.8555, 0.9121], ["N", 0.8353, 0.1518, 0.6358], ["O", 0.0162, 0.5018, 0.6335], ["Sc", 0.6805, 0.0191, 0.8246], ["La", 0.8737, 0.3109, 0.7189], ["Sc", 0.0199, 0.5184, 0.8827], ["O", 0.8195, 0.0048, 0.851], ["O", 0.3357, 0.6684, 0.9588], ["N", 0.1743, 0.6757, 0.6846], ["O", 0.679, 0.8327, 0.6358], ["La", 0.3864, 0.2585, 0.8819], ["O", 0.8229, 0.8021, 0.913], ["Sc", 0.3258, 0.325, 0.7907], ["O", 0.6533, 0.3322, 0.9606], ["Sc", 0.8489, 0.8565, 0.8313], ["Sc", 0.6455, 0.4935, 0.9407], ["N", 0.7664, 0.5415, 0.7312], ["Sc", 0.1841, 0.492, 0.6622], ["Sc", 0.6761, 0.9935, 0.662], ["O", 0.5204, 0.0607, 0.8016], ["O", 0.8148, 0.6445, 0.9622], ["N", 0.01, 0.6833, 0.9081], ["Sc", 0.5868, 0.4204, 0.7548], ["O", 0.0188, 0.005, 0.6344], ["N", 0.2213, 0.8394, 0.8042], ["Sc", 0.3396, 0.813, 0.657], ["O", 0.6512, 0.0017, 0.9126], ["O", 0.1627, 0.8344, 0.9607], ["La", 0.2664, 0.6271, 0.824], ["O", 0.0131, 0.5218, 0.8056], ["Sc", 0.552, 0.0478, 0.7175], ["Sc", 0.1605, 0.6722, 0.9361], ["O", 0.4221, 0.2934, 0.8296], ["N", 0.6258, 0.4626, 0.8978], ["O", 0.2093, 0.413, 0.7995], ["N", 0.7085, 0.087, 0.7435], ["N", 0.6826, 0.1639, 0.8569], ["O", 0.96, 0.9702, 0.754], ["N", 0.9794, 0.9836, 0.9582], ["Sc", 0.9886, 0.3342, 0.9384], ["O", 0.1546, 0.3266, 0.9609], ["Sc", 0.348, 0.0625, 0.8183], ["N", 0.6707, 0.177, 0.6827]]}, "definitions": "The barrier for holes is the channel's valence edge less the insulator's, and that for electrons is the insulator's conduction edge less the channel's. By our own rule, the glass's valence edge passes over one filled level for every 20 anions, which in oxides usually puts it 0.2 to 0.7 eV under the highest, and with nitrogen can put it further. Its conduction edge passes over up to as many empty levels that are spread over fewer than ten atoms.", "run_times": ["r²SCAN and HSE06 on the channel's crystal (4 atoms): 11 s on 16 vCPUs (Intel Xeon).", "melt, quench and vibrations of the glass with PET-MAD, 6 runs (106 atoms): 1,883 to 1,983 s each on 4 vCPUs (AMD EPYC).", "r²SCAN relaxation of the glass in the DFT code, 6 runs (106 atoms): 200 to 492 s each on 16 vCPUs (AMD EPYC, Intel Xeon).", "levels of the glass in the DFT code, once with HSE06 and twice with dielectric-dependent PBE0, 6 runs (106 atoms): 253 to 581 s each on 16 vCPUs (AMD EPYC, Intel Xeon).", "melt and quench of the insulator on the channel with PET-MAD, 10 runs (291 atoms): 718 to 1,603 s each on 16 vCPUs (AMD EPYC, Intel Xeon).", "r²SCAN relaxation of the stack in the DFT code, 10 runs (381 atoms): 400 to 1,155 s each on 16 vCPUs (AMD EPYC, Intel Xeon)."]}